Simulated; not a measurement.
{"formula": "Cu2ZnSnS4", "space_group": "Pmn2_1", "property": "Bader charges", "method": {"name": "r²SCAN, with Bader's analysis of the density", "program": "our DFT code", "known_error": "In our tests on over 100 crystals, our DFT code's and VASP's mean charges of an element differed by 0.01 e in the median, and by about 0.3 e at most, in perchlorates, where our DFT code's match a calculation with all the electrons."}, "notes": ["A Bader charge is not an oxidation state: in a salt it's usually smaller, and in an alloy it also counts how the atoms share the space.", "Our own script averages the atoms' charges, and gives any maximum of the density on a bond between two like atoms of a non-metal or metalloid to those atoms.", "The values leave out spin–orbit coupling.", "The remaining notes are on the crystal's structure and ground state.", "A real form can lie above another if it is made at high pressure or temperature. DFT can also misrank two forms, as r²SCAN puts rutile above anatase, and hcp Co above bcc.", "r²SCAN puts Cu's and Ag's filled d levels too high, so such a compound's gap is typically 0.6 to 1.1 eV too narrow, and can close."], "caution": "The crystal's structure or ground state is in some doubt; see the notes after the results.", "values": {"mean_charges_e": {"Cu": 0.54, "Zn": 0.95, "Sn": 1.53, "S": -0.89}, "mean_basin_volumes_Å3": {"Cu": 13.9, "Zn": 13.2, "Sn": 18.5, "S": 24.8}}, "structure": {"cell": {"a": 7.606, "b": 6.615, "c": 6.305}, "sites": [["Cu", "4b", 0.2508, 0.1682, 0], ["Zn", "2a", 0, 0.3341, 0.4952], ["Sn", "2a", 0, 0.6639, 0.9957], ["S", "2a", 0, 0.3177, 0.8669], ["S", "2a", 0, 0.6711, 0.383], ["S", "4b", 0.2432, 0.1554, 0.3626]], "relaxed_in": "r²SCAN", "starting_structure": "a calculated one from the Materials Project"}, "ground_state": {"method": "r²SCAN", "program": "our DFT code", "energy_above_hull_meV_per_atom": 10, "magnetic_order": "none"}, "notes_on_the_results": {"notes": ["The remaining notes are on the crystal's structure and ground state.", "Another structure of this formula, a measured one (COD 4328658) in space group I-4, lies 8 meV per atom below the crystal."]}, "run_times": {"this_property": ["Our DFT code, r²SCAN single point with Bader charges (16 atoms, 120 k-points): 53 s on 4 vCPUs (AMD EPYC)."]}}